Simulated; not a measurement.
{"film": "amorphous In–Ga–Zn oxide (In:Ga:Zn = 2:1:2)", "defect": "an oxygen vacancy", "method": "Plane-wave PAW DFT in VASP 6.6.1, with the potentials In_d, Ga_d_GW, Zn, O and H, at 450 eV, in a periodic amorphous cell of about 72 metal atoms, made self-consistent at the one k-point (¼, ¼, ¼). Each run begins with a rough one in PBEsol, which in a charged cell gives a BRMIX warning, as it starts from neutral atoms. Every run is a single point at a structure that r²SCAN relaxed in our DFT code, in a cell that a learned potential had quenched. A defect's structure is a minimum from a search about one site. It needn't be the lowest there, nor its charge the stable one. The cell has one defect for about 100 O, and a uniform background cancels any charge. Its O are matched to the perfect film's by the least movement, which also names any vacant site, and a distance from the defect is from the nearest of that site and its H. The O K edge is the absorption of X-rays by one O's 1s electron, in the dipole approximation, as the mean of three polarisations. The cell is made self-consistent, without spin, with a whole 1s electron or half of one taken from that O and from the cell, in the meta-GGA r²SCAN or LAK. With that density held, the empty levels are found at four special k-points. A line's energy is its level, plus the cost in total energy of the whole hole in the same functional, plus one constant for each method, which puts crystalline ZnO's highest peak at 537.6 eV, the median of seven published spectra, which span 1.1 eV. Lines are Gaussians, 1 eV wide at half height, and there are no vibrations or excitations of a second electron. Everything is for 528 to 548 eV. The edge is where the cross-section first reaches 0.25 Mb, the mean energy is weighted by it, and a peak is a maximum that stands out by 3% of the highest. An initial-state shift is the depth of r²SCAN's 1s level with no hole, less the mean in the perfect cell. For that, the levels of the half of the atoms that lie furthest from the defect are aligned with the perfect cell's. The O is the hydroxyl's, or at a vacancy the one within 4 Å whose level the vacancy changes most, up or down. It's compared with the O at the same site of the perfect film. A film's spectrum would be the mean over all its O. In, Ga and Zn count as bonded to O within 2.65, 2.35 and 2.5 Å, and to H within 2.45, 2.2 and 2.25, and H to O within 1.3.", "film's_making": "The film is modelled by 7 cubic, periodic and stoichiometric cells of 161 atoms, with no surface and no hydrogen of their own. A learned potential cooled each from a melt, at 10 K/ps from 1,900 to 700 K, at no pressure. 1 more of this film's cells was dropped for beginning to crystallise. r²SCAN relaxed the cells to zero pressure, though a cube keeps a shear stress of about 1 GPa, and aged them: it put a vacancy (neutral, and +2) or a proton at each O, or a hydride beside each metal atom, relaxed, undid that and relaxed again, and kept any form that was over 0.04 eV lower with no O–O or metal–metal bond. A wider search can still find lower ones. A sputtered or ALD film isn't made so, and its structure may differ.", "known_errors": "At three sites in r²SCAN with a whole hole, a 3×3×3 mesh in place of the four k-points changed the cross-section by 1% on average, and moved the edge and peaks by at most 0.1 eV, though a faint peak can come or go. No larger cell was tried, and no second code has repeated a spectrum.", "lab_check": "Six measured peaks of crystalline β-Ga₂O₃, In₂O₃ and Mg(OH)₂ were compared with our nearest ones. On the scale that we had fixed beforehand, from the highest peaks of ZnO and MgO, r²SCAN's with a whole hole were 1.0 eV off on average, or 30% of the peaks' spacing, which misses our bar of 15%. That matched different peaks of MgO, so after seeing the spectra we set the scale here on ZnO alone. On it the miss is 0.5 eV (15%) with a whole hole in either functional, which is no fresh test. Half a hole does as well on the oxides, but gives no separate first peak in the hydroxide. The heights weren't checked, and we found no measured spectrum of a film like these or of a defect.", "series": "O K edges: oxygen vacancies in amorphous In–Ga–Zn oxide (In:Ga:Zn = 2:1:2)", "cell": {"name": "cell 2, site 87", "atoms_with_no_defect": "In28 Ga14 Zn28 O91", "side_Å": 12.71, "film's_density_g/cm³": 6.03}, "charge": "0", "metals_about_the_vacant_site_in_the_perfect_film": "InGaZn2", "atoms_within_4_Å_of_the_defect_or_described_below,_by_their_numbers_in_this_cell,_xyz_in_Å": "the vacant site: 0.00 0.00 0.00; Zn 67: -0.64 1.22 -0.56; Ga 35: -1.22 -0.82 0.80; In 22: 0.67 -1.01 -1.43; O 71: -0.33 -0.43 2.46; Zn 42: 0.43 1.36 2.13; O 121: -0.23 2.61 0.79; O 104: -0.49 -2.58 0.93; O 140: 0.28 2.29 -1.88; O 156: -2.50 1.45 -1.11; O 135: -0.55 -0.36 -3.07; O 139: -2.75 0.37 1.63; O 102: -2.82 -1.63 0.09; O 91: 2.19 -2.42 -0.66; O 107: -0.21 -2.95 -1.78; O 138: 2.25 -0.12 -2.61; O 81: 2.29 1.29 2.36; Zn 60: 0.64 -2.12 2.85; Zn 57: 1.10 3.46 -0.57; Ga 36: -3.65 1.35 0.33; In 2: -2.41 0.58 -3.02; In 11: -1.97 -3.31 -0.69; In 27: 0.61 1.27 -3.72; In 13: 3.43 -1.78 0.96", "O": "atom 71", "is": "the most changed O within 4 Å", "neighbours_(and_how_many_O_each_metal_has)": "Ga at 1.93 Å (4 O), Zn at 1.98 Å (4 O), Zn at 1.99 Å (5 O), In at 2.17 Å (6 O)", "from_the_defect_Å": 2.52, "in_the_perfect_film": "Ga at 1.93 Å (5 O), Zn at 1.98 Å (5 O), Zn at 2.00 Å (4 O), In at 2.13 Å (6 O)", "moved_from_there_Å": 0.15, "initial-state_shift_in_r²SCAN_eV": 0.17, "of_which_the_change_from_the_perfect_film_eV": 0.15, "absorption_in_the_perfect_film": {"cross-section_in_Mb_at_every_0.5_eV_from_528_eV": {"r²SCAN, whole hole": "0.00 0.00 0.00 0.00 0.00 0.00 0.02 0.05 0.12 0.24 0.42 0.62 0.88 1.08 1.11 1.04 0.85 0.68 0.64 0.75 0.81 0.75 0.74 0.71 0.66 0.66 0.69 0.66 0.61 0.55 0.50 0.42 0.35 0.35 0.34 0.30 0.27 0.27 0.30 0.33 0.34", "r²SCAN, half a hole": "0.00 0.00 0.00 0.00 0.01 0.02 0.05 0.09 0.16 0.27 0.39 0.56 0.77 0.94 1.09 1.10 0.93 0.79 0.80 0.90 0.89 0.88 0.89 0.85 0.77 0.77 0.85 0.90 0.85 0.76 0.64 0.53 0.49 0.45 0.40 0.35 0.32 0.34 0.36 0.37 0.40", "LAK, whole hole": "0.00 0.00 0.00 0.00 0.00 0.01 0.02 0.06 0.13 0.25 0.42 0.59 0.85 1.07 1.10 1.02 0.82 0.65 0.63 0.73 0.78 0.71 0.70 0.66 0.62 0.62 0.65 0.64 0.59 0.53 0.49 0.41 0.35 0.35 0.33 0.29 0.27 0.27 0.30 0.32 0.34"}, "peaks_in_eV_(and_Mb)": {"r²SCAN, whole hole": "534.9 (1.11), 537.9 (0.82), 541.0 (0.69)", "r²SCAN, half a hole": "535.2 (1.12), 537.7 (0.91), 541.5 (0.90)", "LAK, whole hole": "534.9 (1.11), 537.9 (0.79), 541.2 (0.65)"}, "edge_eV": {"r²SCAN, whole hole": 532.53, "r²SCAN, half a hole": 532.42, "LAK, whole hole": 532.48}, "mean_energy_eV": {"r²SCAN, whole hole": 538.84, "r²SCAN, half a hole": 539.18, "LAK, whole hole": 538.83}}, "absorption_with_the_defect": {"cross-section_in_Mb_at_every_0.5_eV_from_528_eV": {"r²SCAN, whole hole": "0.00 0.00 0.00 0.00 0.00 0.01 0.04 0.10 0.22 0.36 0.50 0.59 0.67 0.83 0.97 1.08 0.98 0.80 0.72 0.74 0.75 0.74 0.73 0.69 0.64 0.59 0.54 0.50 0.51 0.52 0.51 0.42 0.35 0.36 0.40 0.38 0.33 0.32 0.34 0.34 0.35", "r²SCAN, half a hole": "0.00 0.00 0.00 0.00 0.01 0.04 0.09 0.18 0.30 0.40 0.48 0.54 0.66 0.79 0.98 1.08 0.99 0.87 0.87 0.90 0.91 0.90 0.89 0.87 0.80 0.71 0.65 0.67 0.70 0.70 0.59 0.48 0.46 0.49 0.47 0.41 0.39 0.40 0.39 0.39 0.40", "LAK, whole hole": "0.00 0.00 0.00 0.00 0.00 0.01 0.05 0.12 0.23 0.36 0.49 0.55 0.65 0.84 0.99 1.06 0.94 0.77 0.70 0.71 0.72 0.69 0.69 0.67 0.62 0.56 0.50 0.48 0.50 0.50 0.49 0.41 0.35 0.36 0.39 0.36 0.32 0.32 0.34 0.34 0.34"}, "peaks_in_eV_(and_Mb)": {"r²SCAN, whole hole": "535.5 (1.08), 537.8 (0.75), 545.0 (0.40)", "r²SCAN, half a hole": "535.4 (1.08), 538.2 (0.91), 542.3 (0.71)", "LAK, whole hole": "535.4 (1.06), 545.0 (0.39)"}, "edge_eV": {"r²SCAN, whole hole": 532.1, "r²SCAN, half a hole": 531.78, "LAK, whole hole": 532.07}, "mean_energy_eV": {"r²SCAN, whole hole": 538.86, "r²SCAN, half a hole": 539.08, "LAK, whole hole": 538.84}}, "change_from_the_perfect_film_eV": {"edge": {"r²SCAN, whole hole": -0.43, "r²SCAN, half a hole": -0.64, "LAK, whole hole": -0.41}, "mean energy": {"r²SCAN, whole hole": 0.02, "r²SCAN, half a hole": -0.1, "LAK, whole hole": 0.01}}, "run_times": ["r²SCAN ground state, with core levels and field gradients, in VASP, 2 runs (160 to 161 atoms): 639 to 728 s each on 16 vCPUs (AMD EPYC).", "r²SCAN single point with a core hole, and its absorption at that density, in VASP, 2 runs (160 to 161 atoms): 2,133 to 2,296 s each on 16 vCPUs (AMD EPYC, Intel Xeon).", "r²SCAN single point with half a core hole, and its absorption at that density, in VASP, 2 runs (160 to 161 atoms): 1,736 to 2,583 s each on 16 vCPUs (AMD EPYC, Intel Xeon).", "LAK single point with a core hole, and its absorption at that density, in VASP, 2 runs (160 to 161 atoms): 1,878 to 2,484 s each on 16 vCPUs (AMD EPYC).", "LAK ground state, with core levels and field gradients, in VASP, 2 runs (160 to 161 atoms): 600 to 863 s each on 16 vCPUs (AMD EPYC, Intel Xeon)."]}